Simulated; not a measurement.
{"formula": "NaLiPdF6", "space_group": "P4_2nm", "property": "refractive index and optical absorption", "method": {"name": "r²SCAN by independent particles, moved to HSE06's gap, without excitons, local fields, phonons or spin–orbit coupling", "program": "dft", "known_error": "In our tests on 54 crystals with direct gaps over 1.2 eV, it missed the refractive index measured below the gap by 3% on average, while Abbe numbers were about a quarter too high, and absorption near the edge was often only half the measured."}, "notes": ["If this gap lies between the filled and the empty d levels of Pd, excitations within that shell can absorb light far below it.", "The onsets share the error of HSE06's gap. We have no test on such crystals, and in our tests on nine compounds of Pd, Pt or Ir without moments, none an oxide, fluoride or chloride, HSE06 missed the measured gap by 0.3 eV on average, either way.", "The remaining notes are on the crystal's structure and ground state.", "In our tests on compounds of Rh, Ir, Pd, Pt or Au with oxygen or a halogen, the gap in r²SCAN was typically 30 to 50% narrower than HSE06's, which may itself be too wide."], "values": {"refractive_index_at_long_wavelengths": 1.64, "electronic_permittivity": 2.68, "refractive_index_at_589_nm": 1.67, "refractive_index_at_589_nm_by_polarisation": {"across c": 1.65, "along c": 1.71}, "birefringence_at_long_wavelengths": 0.053, "birefringence_at_589_nm": 0.058, "abbe_number": 29, "onset_of_direct_absorption_at_1_per_μm_eV": 4.55, "onset_above_band_gap_eV": 0.21, "onset_of_direct_absorption_at_10_per_μm_eV": 4.74, "direct_absorption_at_589_nm_per_μm": 0, "efficiency_of_an_ideal_solar_cell_0.5_μm_thick_by_direct_absorption_percent": 0.0}, "structure": {"cell": {"a": 4.821, "c": 9.47}, "sites": [["Na", "2a", 0, 0, 0], ["Li", "2a", 0, 0, 0.3292], ["Pd", "2a", 0, 0, 0.6647], ["F", "4c", 0.1806, 0.1806, 0.5095], ["F", "4c", 0.196, 0.196, 0.8108], ["F", "4c", 0.2188, 0.2188, 0.1716]], "relaxed_in": "r²SCAN", "starting_structure": "a calculated one from the Alexandria database"}, "ground_state": {"method": "r²SCAN", "program": "dft", "energy_above_hull_meV_per_atom": 23, "magnetic_order": "none"}, "notes_on_the_results": {"notes": ["Every transition is moved up by 1.79 eV, which makes the least direct gap 4.34 eV, as in HSE06. That is also its band gap.", "The transition across r²SCAN's least direct gap, at A, is forbidden or nearly so: its Kane energy 2|p|²/m is under 0.01 eV. The first transition at that point whose mean Kane energy is 1 eV or more lies 2.28 eV higher.", "The polarisations' onsets lie close together: their spread, from where one reaches 1 per μm to where all do, is 0.02 eV.", "Up to 11 eV, the mean ε₂, smoothed by 0.1 eV, has peaks of 0.88 at 4.8 eV, 5.1 at 6.6 eV and 12 at 7.6 eV."]}, "run_times": {"this_property": ["HSE06 single point with band energies (18 atoms, 75 k-points, bands at 6 k-points): 39 s on 16 vCPUs (Intel Xeon).", "r²SCAN single point with independent-particle optics (18 atoms, 64 k-points, 132 bands, k·p interpolation between the k-points): 68 s on 4 vCPUs (Intel Xeon).", "r²SCAN single point with independent-particle optics (18 atoms, 64 k-points, 1 k-point for the optics, 38 empty bands): 22 s on 4 vCPUs (Intel Xeon).", "Together these used 16 vCPU-minutes."]}}